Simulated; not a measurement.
{"material": "amorphous Ge₂₉Si₁₈Se₅₃", "nominal_atomic_percent": {"Ge": 29.0, "Se": 53.0, "Si": 18.0}, "how_its_cells_were_made": "A learned potential (a NEP) cooled 6 melts of about 100 atoms (starting temperature 1200 K) at 0.7 K/ps, under 0.3 GPa, and another, PET-MAD, annealed them. VASP, in r²SCAN+rVV10 without spin, then relaxed each glass's atoms and volume at 0 K. The melts were cooled under a load, which was chosen to bring six trial glasses near their measured densities. So fast a quench leaves more disorder than a real glass has, and the composition may really crystallise or unmix.", "cells": 6, "density": {"method": "The volume that VASP's r²SCAN+rVV10 gave after the learned potential's quench.", "known_error": "It was about 4% under the measured density in 32 chalcogenide glasses and films.", "g_per_cm3": 4.06}, "thermal_conductivity": {"method": "Calculated by the harmonic theory of Allen and Feldman, in r²SCAN+rVV10 without spin, by our plane-wave PAW DFT code. That relaxed each cell's atoms again at its volume, to 0.003 eV/Å, and found its force constants by perturbation theory, at 300 eV and Γ. They were interpolated to 4×4×4 wavevectors, with the long-ranged forces of the Born charges. A mode's diffusivity sums its couplings to the others by the heat flux, and we gave that sum's delta function a Gaussian's standard deviation of 0.47 to 0.49 meV, which is four spacings of the lower half of the modes. The modes have Bose–Einstein statistics, and the structure is frozen at every temperature. Anharmonicity, the long free paths of sound waves, any electrons' heat and a film's interfaces are left out.", "known_error": "It usually reads low, and it failed its check on changes. For about 35 chalcogenide glasses and films at room temperature, it gave a median of about 0.75 of the measured value, and 0.6 to 1.15 for eight in ten. Most bulk selenides read about 0.7, as did Ge₂Sb₂Te₅, the best-measured film, while one laboratory's films and two Te-rich glasses mostly read high. It followed the changes among bulk Ge–Ga–Se glasses, but among like tellurides it did worse than assuming none. Other temperatures are unchecked, and many such glasses soften or crystallise below 600 K.", "numerical_tests": "In tests on about ten chalcogenide cells, another k-point moved the value at 300 K by up to 4%, and the recommended 500 eV by about 1% at most. Leaving out the Born charges' forces lowered it by 2 to 6%. VASP's force constants, with our own sum, gave 7% more in one cell. Twice the atoms moved GeSe₂'s by −1 ± 3%.", "at_300_k_w_per_m_k": 0.171, "its_standard_error_over_the_cells": 0.004, "by_cell_at_300_k_w_per_m_k": {"1": 0.168, "2": 0.182, "3": 0.173, "4": 0.163, "5": 0.156, "6": 0.184}, "thermal_diffusivity_at_300_k_mm2_per_s": 0.125, "by_temperature_w_per_m_k": {"100 K": 0.149, "150 K": 0.161, "200 K": 0.166, "250 K": 0.169, "300 K": 0.171, "400 K": 0.173, "500 K": 0.174, "600 K": 0.174}}, "minimum_thermal_conductivity": {"method": "Cahill and Pohl's formula, for comparison, with the speeds of sound from Voigt's averages of VASP's r²SCAN+rVV10 elastic constants. For those a learned potential proposed how the ions follow a strain.", "known_error": "It reads high. For about 35 chalcogenides, the value at 300 K was a median 1.3 times the measured one, and 1.1 to 2.1 for eight in ten. Such cells' Young's moduli average about 14% under the measured ones, so the speeds are probably a little low.", "longitudinal_and_transverse_speeds_km_per_s": [2.71, 1.52], "at_300_k_w_per_m_k": 0.34, "at_high_temperature_w_per_m_k": 0.35}, "thermodynamics": {"method": "Our harmonic sums over the same r²SCAN+rVV10 modes of our DFT code, at constant volume.", "known_error": "They weren't checked against measurements. They leave out anharmonicity, expansion, the glass transition and the configurational entropy.", "heat_capacity_j_per_g_k": {"100 K": 0.228, "150 K": 0.279, "200 K": 0.309, "250 K": 0.326, "300 K": 0.337, "400 K": 0.349, "500 K": 0.355, "600 K": 0.359}, "vibrational_entropy_at_300_k_j_per_k_and_mole_of_atoms": 36.7, "zero_point_energy_mev_per_atom": 33.6}, "vibrations": {"method": "Our sums over the same harmonic r²SCAN+rVV10 modes and Allen–Feldman diffusivities of our DFT code, with the cells pooled. A participation ratio is 1 where all atoms share a mode's energy equally.", "known_error": "They weren't checked against measurements. In four cells of various glasses, VASP's wavenumbers agreed within about 5 cm⁻¹ (root mean square). So small a cell describes the lowest band poorly, and overstates a localised mode's participation ratio.", "columns": ["per cent of the modes", "their mean diffusivity in mm²/s", "per cent of the conductivity at 300 K", "their mean participation ratio at Γ", "per cent of the infrared intensity at Γ, by the Born charges of every cell"], "by_wavenumber_per_cm": {"0 to 50": [11.5, 0.348, 34.8, 0.39, 1.1], "50 to 100": [23.1, 0.197, 39.1, 0.42, 4.9], "100 to 150": [17.1, 0.099, 14.3, 0.36, 6.0], "150 to 200": [11.5, 0.051, 4.9, 0.2, 11.7], "200 to 250": [13.6, 0.033, 3.6, 0.16, 11.9], "250 to 300": [5.8, 0.011, 0.5, 0.06, 5.5], "300 to 350": [1.7, 0.011, 0.1, 0.04, 5.5], "350 to 400": [5.6, 0.034, 1.3, 0.06, 24.3], "400 to 450": [5.9, 0.03, 1.1, 0.06, 18.3], "450 to 500": [3.7, 0.018, 0.4, 0.05, 10.2], "500 to 550": [0.6, 0.0, 0.0, 0.03, 0.6]}}, "dielectric_response": {"method": "Perturbation theory in r²SCAN+rVV10 by our DFT code, on one shifted k-point, with the ions' part from the harmonic modes at Γ. One soft mode can dominate that part in a cell, so these are medians over every cell.", "known_error": "These weren't checked against measurements, and defect levels in a quenched cell's gap can inflate them. In 99 chalcogenide cells the electronic constant was a median 6% above that of a method in VASP, and the static one 9%. In cells 2, 3, 4, 5 and 6, the program warned that the k-points may be too few for this response.", "electronic_dielectric_constant": 7.77, "static_dielectric_constant": 12.7, "mean_born_charges_e": {"Ge": 1.49, "Se": -1.54, "Si": 2.18}}, "run_times": ["r²SCAN+rVV10 relaxation, perturbation theory with a field and Allen–Feldman sums in our DFT code, 6 runs (100 atoms): 790 to 980 s each on 16 vCPUs (AMD EPYC)."]}